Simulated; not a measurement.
{"formula": "Mn2Ni9Bi", "space_group": "P4/mmm", "property": "electric field gradients and quadrupole couplings", "method": {"name": "r²SCAN", "program": "our DFT code", "known_error": "In our tests on 74 crystals, none a known magnet or with a U, 83 quadrupole couplings lay typically 10% from the measured ones, but small ones can be far off, and in four salts with nearly degenerate d orbitals Fe's Mössbauer splittings were mostly 1.6 to 3 times too large."}, "notes": ["The gradients are for atoms at rest. Vzz is the tensor's principal value of largest size. A coupling is the size of eQVzz/h, for the isotope's tabulated quadrupole moment Q (Stone, IAEA, INDC(NDS)-0833, 2021, and for Bi arXiv:2503.19488). A site's number counts its element's sites in the structure's order. The gradients are calculated with harder PAW data than usual, which can change the gradients at elements other than Bi by about a tenth.", "Spin–orbit coupling is left out, which can move the gradients at and beside Bi. In our tests it moved some heavy elements' by next to nothing, and Bi's in Bi₂Se₃ by over half.", "The gradient at Ni1, Ni2, Ni3 and Ni4 is less sure than the known error says. In our repeats of gradients over 0.3 × 10²¹ V/m² that passed our other checks, our DFT code's and VASP's sizes differed by over a quarter at 17 of 48 sites of Ni and 12 of 44 of Ir, against 4% of all others.", "The gradients are those of the magnetic state, whose order, uneven filling of the orbitals or slight distortion can give a site a gradient or an asymmetry that the structure's symmetry forbids. Where it makes a site's atoms differ, the largest is given. An NQR line leaves out the hyperfine field of that order, which would split it.", "The remaining notes are on the crystal's structure and ground state.", "r²SCAN can give a metal moments that are too large, or that the real one lacks, and can choose the wrong order."], "caution": "Some of these results are doubtful; see the notes after them.", "structure": {"cell": {"a": 3.649, "c": 10.837}, "sites": [["Mn", "2g", 0, 0, 0.3433], ["Ni", "1c", 0.5, 0.5, 0], ["Ni", "2e", 0, 0.5, 0.5], ["Ni", "2h", 0.5, 0.5, 0.3398], ["Ni", "4i", 0, 0.5, 0.1842], ["Bi", "1a", 0, 0, 0]], "relaxed_in": "r²SCAN", "starting_structure": "a guess, made by putting other elements into a known structure and scaling its cell"}, "values": {"sites": {"Mn": {"Vzz_1e21_V_per_m2": 0.04}, "Ni1": {"Vzz_1e21_V_per_m2": -4.01, "asymmetry": 0.0, "isotope": "61Ni", "quadrupole_coupling_size_MHz": 15.7, "highest_NQR_line_MHz": 7.86}, "Ni2": {"Vzz_1e21_V_per_m2": -1.52, "asymmetry": 0.82, "isotope": "61Ni", "quadrupole_coupling_size_MHz": 5.94, "highest_NQR_line_MHz": 3.29}, "Ni3": {"Vzz_1e21_V_per_m2": 1.44, "asymmetry": 0.0, "isotope": "61Ni", "quadrupole_coupling_size_MHz": 5.63, "highest_NQR_line_MHz": 2.82}, "Ni4": {"Vzz_1e21_V_per_m2": -1.02, "asymmetry": 0.36, "isotope": "61Ni", "quadrupole_coupling_size_MHz": 3.98, "highest_NQR_line_MHz": 2.03}, "Bi": {"Vzz_1e21_V_per_m2": 15.2, "asymmetry": 0.0, "Vzz_axis": "along c", "isotope": "209Bi", "quadrupole_coupling_size_MHz": 155, "highest_NQR_line_MHz": 25.8}}}, "ground_state": {"method": "r²SCAN", "program": "our DFT code", "energy_above_hull_meV_per_atom": 87, "magnetic_order": "ferromagnetic"}, "notes_on_the_results": {"notes": ["By Löwdin's projections, Bi's p orbital along the axis of Vzz holds 1.21 electrons, and the two across it 1.21 each on average. These counts move charge from anions to cations, so they compare only between sites with like neighbours, and to about 0.03 electron. In our tests an imbalance of under 0.2 electron followed the gradient poorly.", "At Mn, Ni1, Ni2, Ni3 and Ni4, a coarser mesh of k-points may change the gradient by up to a quarter, or by 0.04 × 10²¹ V/m² where it is small.", "At Mn the asymmetry comes out as 0.00, and 55Mn's coupling and highest NQR line as 0.28 and 0.084 MHz. Only Vzz is given as a value, and it shows only that the gradient is near zero, since in a metal so small a one may be mostly the k-mesh's noise.", "Where the asymmetry is near 1, Vzz's sign and axis say little."]}, "run_times": {"this_property": ["Our DFT code, r²SCAN single point with electric field gradients, 2 runs (12 atoms, spin-polarised, 800 eV cutoff): 69 s (588 k-points) and 3.3 min (1,296 k-points) on 16 vCPUs (Intel Xeon).", "Our DFT code, r²SCAN single point (12 atoms, 588 k-points, spin-polarised): 60 s on 16 vCPUs (Intel Xeon).", "Together these used 87 vCPU-minutes."]}}